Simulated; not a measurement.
{"formula": "Ba2UVO6", "space_group": "R-3m", "property": "orbital make-up of the electronic states", "method": {"name": "r²SCAN+U (U = 1 eV on uranium and 1 eV on V), with Löwdin's projections of the states", "program": "dft", "known_error": "We haven't tested it with a U on an f shell, and without a U another choice of orbitals often changes a share by 10 to 60% of itself, and typically moves a centre by 0.1 eV, or by 0.3 for an early metal's d and 0.7 for a metal's p."}, "notes": ["The DFT code projects the states on free atoms' orbitals, made orthogonal by Löwdin's method, and our own script averages over energy, so counts and shares are approximate.", "A shell's centre is the mean energy of the middle 80% of its filled states, over all its element's atoms, and its marks are the means around their 10% and 90% points. Its count includes its share of the bonds, so a formally empty shell has one too.", "What a shell has below the lowest energy that is counted, as in the 2s bands of N, O and F, is left out, so its count can be short.", "Energies are from the valence-band top, and states are counted down to −12 eV, or −17 for Ba 5p. A shell may have gaps between its marks, so its centre is a mean and needn't be a level. Weight in a distant band can pull a mark far out, and the centre too.", "The U lowers the filled states of the shell that it acts on and raises the empty ones, so these figures depend on its size.", "In reality the 5f states of U are much changed by spin–orbit coupling and by correlation, which are left out, so their figures are only a rough guide.", "The shares of the highest filled and the lowest empty state are means over any states that are degenerate with them. Those within 0.3 eV can differ, since a flatter band nearby can outweigh that state.", "The rest of the states lies in shells that aren't named, such as most elements' outer s, or in no orbital, as between the atoms. Most metals' empty p shells aren't projected on, so their neighbours' counts and shares take in part of that weight.", "The empty d shell of Ba is projected on for the shares, and not for the counts.", "The d shells of Ba and U are wide enough to take in part of the neighbours' states, so their weight in the filled states can be too high.", "These states are calculated without spin–orbit coupling, which would split Ba 5p.", "The remaining notes are on the crystal's structure and ground state.", "The ground state's moments on uranium are the spins alone, without the orbital moments that spin–orbit coupling brings. The real moments on uranium, and their order, may be quite different, or they may vanish.", "In our tests on oxides, the gap in r²SCAN with a U missed measured ones by 0.5 eV on average, and was about as often too wide as too narrow.", "r²SCAN+U can choose the wrong magnetic order, or give one to a crystal that really has none.", "With a U, an order of the d orbitals can distort a crystal far more than it really does."], "caution": "The crystal's structure or ground state is in some doubt; see the notes after the results.", "values": {"filled_shells": {"Ba 5p": {"electrons_per_atom": 5.9, "centre_eV": -12.65, "lower_mark_eV": -12.9, "upper_mark_eV": -11.7}, "U 6d": {"electrons_per_atom": 1.7, "centre_eV": -4.64, "lower_mark_eV": -5.6, "upper_mark_eV": -3.4}, "U 5f": {"electrons_per_atom": 2.6, "centre_eV": -2.44, "lower_mark_eV": -4.2, "upper_mark_eV": -0.8}, "V 3d": {"electrons_per_atom": 3.1, "centre_eV": -2.44, "lower_mark_eV": -5.2, "upper_mark_eV": -0.2}, "O 2p": {"electrons_per_atom": 4.9, "centre_eV": -3.77, "lower_mark_eV": -5.3, "upper_mark_eV": -2.3}}, "shares_within_0.3_eV_of_the_valence_band_top_percent": {"V 3d": 71, "O 2p": 22, "U 5f": 4, "Ba 5d": 1, "the rest": 1}, "shares_within_0.3_eV_of_the_conduction_band_bottom_percent": {"V 3d": 71, "U 5f": 17, "O 2p": 5, "U 6d": 4, "Ba 5d": 3, "the rest": 1}, "shares_of_the_highest_filled_state_percent": {"V 3d": 71, "O 2p": 27, "Ba 5d": 1, "the rest": 1}, "shares_of_the_lowest_empty_state_percent": {"V 3d": 80, "U 6d": 12, "Ba 5d": 5, "O 2p": 2}, "other_spins_edge_below_the_valence_band_top_eV": 2.02, "other_spins_edge_above_the_conduction_band_bottom_eV": 0.9, "top_and_bottom_have_opposite_spins": false}, "structure": {"cell": {"a": 5.905, "c": 14.566}, "sites": [["Ba", "6c", 0, 0, 0.249], ["U", "3a", 0, 0, 0], ["V", "3b", 0, 0, 0.5], ["O", "18h", 0.162, 0.838, 0.5811]], "relaxed_in": "r²SCAN+U (U = 1 eV on uranium and 1 eV on V)", "starting_structure": "a calculated one from the Alexandria database"}, "ground_state": {"method": "r²SCAN+U", "program": "dft", "energy_above_hull_meV_per_atom": 0, "magnetic_order": "ferromagnetic", "kind_of_order_is_decided_in_this_method": false}, "notes_on_the_results": {"notes": ["The highest energy at which Ba 5p holds most of the states is −12.41 eV, and the next band begins 6.20 eV above that.", "The remaining notes are on the crystal's structure and ground state.", "The crystal's structure is within 0.1 Å of space group Fm-3m.", "The crystal's relaxation began in space group Fm-3m with 10 atoms in the primitive cell, and didn't keep that symmetry.", "The lowest calculated mixture of competing phases rests on the fitted energy of V, with which that metal's compounds are usually off by 0.1 eV for each of its atoms, and seldom by over 0.3. Alloys and other metal-rich compounds of V are left out in r²SCAN+U, and one of them might lower the mixture.", "The magnetic order is undecided, since the lowest states are too close to rank with confidence.", "The gap depends on the order: in r²SCAN+U and on the same k-points, another state, with opposed spins and no net moment, has a gap that is 0.38 eV wider.", "The electrons with a U may settle in several states, and this is the lowest that a search found in this cell."]}, "run_times": {"this_property": ["r²SCAN+U single point with density of states, 2 runs (10 atoms, 6×6×6 k-mesh, 12×12×12 k-mesh for the density of states, spin-polarised): 24 to 31 s each on 16 vCPUs (AMD EPYC).", "Of these, the runs added for the analysis of the shells (methods run: r²SCAN+U) used 6.4 vCPU-minutes.", "Of these, the runs added for the analysis of the band edges (methods run: r²SCAN+U) used 8.3 vCPU-minutes.", "A calculation may also rest on runs that weren't added for it."]}}